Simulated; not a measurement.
{"formula": "YbInBr3", "space_group": "Cmcm", "property": "effective masses", "method": {"name": "r²SCAN+rVV10 without spin–orbit coupling or phonons, as the bare bands' conductivity masses, averaged over each edge's carriers at 300 K", "program": "The DFT code and BoltzTraP2 26.3.1"}, "notes": ["A carrier's mass is the harmonic mean over directions.", "The distance to the next band is the least at one k-point, among the states within 0.1 eV of the edge.", "Spin–orbit coupling on its heavy atoms can change the masses markedly.", "Values are capped at 50 mₑ. A heavier mass is only rough, and the interpolation's noise can make it far too light.", "Coordinates of k are in the reciprocal axes of the conventional cell.", "The remaining notes are on the crystal's structure and ground state.", "r²SCAN binds trivalent Yb too weakly, by about 0.6 eV for each Yb atom beyond its usual error, and divalent YbCl₂ by 0.4, in our tests against measurement.", "r²SCAN puts ytterbium's filled 4f states too high, so the real gap may be much wider than r²SCAN's.", "With spin–orbit coupling a gap in r²SCAN+rVV10 is usually too narrow, so it needn't be nearer the real one than the gap without."], "caution": "Some of these results are doubtful; see the notes after them.", "structure": {"cell": {"a": 4.184, "b": 13.859, "c": 10.834}, "sites": [["Yb", "4a", 0, 0, 0], ["In", "4c", 0, 0.2588, 0.25], ["Br", "4c", 0, 0.9356, 0.25], ["Br", "8f", 0, 0.3624, 0.5465]], "relaxed_in": "r²SCAN+rVV10", "starting_structure": "a calculated one from the Alexandria database"}, "values": {"electron_mass_mₑ": 0.43, "electron_masses_by_direction_mₑ": {"along a": 0.37, "along b": 0.43, "along c": 0.5}, "electron_density_of_states_mass_mₑ": 0.41, "effective_density_of_conduction_states_at_300_K_per_cm3": 6.7e+18, "conduction_bottom_at": "zone-boundary point k = (0, 1, 0)", "distance_to_the_next_conduction_band_eV": 0.84, "hole_mass_mₑ": "over 50", "hole_masses_by_direction_mₑ": {"along c": 44, "along a": 46, "along b": "over 50"}, "hole_density_of_states_mass_mₑ": "over 50", "valence_top_at": "zone-boundary point k = (0, 1, 0)", "distance_to_the_next_valence_band_eV": 0.0}, "ground_state": {"method": "r²SCAN+rVV10", "program": "dft", "energy_above_hull_meV_per_atom": 25, "magnetic_order": "none"}, "notes_on_the_results": {"notes": ["Holes, whose edge lies at the zone-boundary point k = (0, 1, 0): 43.7 mₑ along c, 45.5 along a and 1200 along b, with a harmonic mean of 66. Their density-of-states mass, with all bands and valleys, is 60 mₑ. At the edge's own wavevector, the next band lies 0.01 eV lower. Among the states within 0.1 eV of the edge, that vertical distance falls to zero.", "The gap of these bands, 0.36 eV, is well under HSE06's, 2.36, so their edges may be other states than the real ones, or have other shapes.", "The interpolation failed our checks on a uniform k-mesh of 160 points, so these masses are from one of 450, with any finer points near the band edges.", "r²SCAN+rVV10 puts ytterbium's filled 4f states too high, so the holes here may be theirs where a real crystal's aren't.", "The remaining notes are on the crystal's structure and ground state.", "Spin–orbit coupling takes the ground state's density of states at the Fermi level from 0.00 to 1.54 per eV per atom."], "on_the_method": {"known_error": "We have no test on bands as narrow as its holes', whose masses depend strongly on the functional, and whose real carriers often hop as small polarons."}}, "run_times": {"this_property": ["r²SCAN+rVV10 single point with band energies, 12 runs (10 atoms, 80 k-points): from 6 s (bands at 42 k-points) to 30 s (bands at 461 k-points) on 16 vCPUs, summing to 3.4 min.", "BoltzTraP2, band interpolation and Boltzmann transport (10 atoms, 16 bands, 342 irreducible k-points): 26 s on 4 vCPUs (Intel Xeon).", "BoltzTraP2, band interpolation and Boltzmann transport (10 atoms, 16 bands, 937 irreducible k-points): 35 s on 32 vCPUs (AMD EPYC).", "Together these used 75 vCPU-minutes."]}}